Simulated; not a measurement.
{"formula": "Sc6C2Bi3", "space_group": "I4/mmm", "property": "plasma frequency and Fermi velocity", "method": {"name": "r²SCAN", "program": "The DFT code and BoltzTraP2 26.3.1", "known_error": "In our tests on 28 metals, its plasma frequencies missed the measured ones by 13% in the median and were mostly too high, most of all in the magnets Fe and FeSn, at 1.7 and 2.6 times the measured."}, "notes": ["BoltzTraP2 interpolated the bands from 244 irreducible k-points. The sums over the Fermi surface are at 300 K, without spin–orbit coupling. The plasma frequency is Drude's, unscreened. All electrons are taken to have one mean free path λ, which isn't calculated. Correlations that make electrons heavier are left out."], "values": {"plasma_frequency_eV": 1.72, "rms_fermi_velocity_1e5_m_per_s": 2.53, "resistivity_times_mean_free_path_1e-16_ohm_m2": 45.5, "lowest_plasma_frequency_eV": 0.77, "highest_plasma_frequency_eV": 2.04, "resistivity_times_mean_free_path_along_best_axis_1e-16_ohm_m2": 33.2, "resistivity_times_mean_free_path_along_worst_axis_1e-16_ohm_m2": 176}, "structure": {"cell": {"a": 4.464, "c": 24.074}, "sites": [["Sc", "4e", 0, 0, 0.3127], ["Sc", "8g", 0, 0.5, 0.0862], ["C", "4e", 0, 0, 0.3999], ["Bi", "2a", 0, 0, 0], ["Bi", "4e", 0, 0, 0.1836]], "relaxed_in": "r²SCAN", "starting_structure": "a calculated one from the Alexandria database"}, "ground_state": {"method": "r²SCAN", "program": "dft", "energy_above_hull_meV_per_atom": 45, "magnetic_order": "none"}, "notes_on_the_results": {"notes": ["The plasma frequency is 2.04 eV in the ab plane and 0.77 along c, with a root mean square of 1.72. On their own k-mesh, these sums have 0.39 states per eV and atom at the Fermi level.", "The resistivity times λ is 33.2 × 10⁻¹⁶ Ω m² in the ab plane and 176 along c, with a harmonic mean of 45.5."]}, "run_times": {"this_property": ["r²SCAN single point with band energies (11 atoms, 243 k-points, bands at 45 k-points): 21 s on 4 vCPUs (AMD EPYC).", "r²SCAN single point with band energies, 4 runs (11 atoms, 243 k-points): from 9 s (bands at 108 k-points) to 19 s (bands at 320 k-points) on 16 vCPUs (AMD EPYC), summing to 56 s.", "BoltzTraP2, band interpolation and Boltzmann transport, 3 runs (11 atoms, 6 bands): from 2 s (45 irreducible k-points) to 2 s (244 irreducible k-points) on 4 vCPUs (Intel Xeon), summing to 6 s.", "Together these used 17 vCPU-minutes."]}}